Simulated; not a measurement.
{"formula": "LaIn2", "space_group": "P6/mmm", "property": "electric field gradients and quadrupole couplings", "method": {"name": "r²SCAN", "program": "dft", "known_error": "In our tests on 74 crystals, 83 quadrupole couplings of various elements lay typically 10% from the measured ones, and within 25% four times in five, though small ones can be far off."}, "notes": ["The gradients are for atoms at rest. Vzz is the tensor's principal value of largest size. A coupling is the size of eQVzz/h, for the isotope's tabulated quadrupole moment Q (Stone, IAEA, INDC(NDS)-0833, 2021).", "Spin–orbit coupling is left out, which can move the gradients at and beside In. In our tests it moved some heavy elements' by next to nothing, and Bi's in Bi₂Se₃ by over half."], "caution": "Some of these results are doubtful; see the notes after them.", "values": {"sites": {"La": {"Vzz_1e21_V_per_m2": -2.34, "asymmetry": 0.0, "isotope": "139La", "quadrupole_coupling_size_MHz": 11.7, "highest_NQR_line_MHz": 2.5}, "In": {"Vzz_1e21_V_per_m2": 3.79, "asymmetry": 0.0, "Vzz_axis": "along c", "isotope": "115In", "quadrupole_coupling_size_MHz": 70.7, "highest_NQR_line_MHz": 11.8}}}, "structure": {"cell": {"a": 4.985, "c": 3.945}, "sites": [["La", "1a", 0, 0, 0], ["In", "2d", "1/3", "2/3", 0.5]], "relaxed_in": "r²SCAN", "starting_structure": "a calculated one from the Alexandria database"}, "ground_state": {"method": "r²SCAN", "program": "dft", "energy_above_hull_meV_per_atom": 16, "magnetic_order": "none"}, "notes_on_the_results": {"notes": ["By Löwdin's projections, In's p orbital along the axis of Vzz holds 0.74 electrons, and the two across it 0.72 each on average. These counts move charge from anions to cations, so they compare only between sites with like neighbours, and to about 0.03 electron. In our tests an imbalance of under 0.2 electron followed the gradient poorly.", "At La, a coarser mesh of k-points may change the gradient by up to a quarter, or by 0.04 × 10²¹ V/m² where it is small.", "The remaining notes are on the crystal's structure and ground state.", "The crystal lies 16 meV per atom above another structure of this formula, one from the Materials Project in space group Imma."]}, "run_times": {"this_property": ["r²SCAN single point with electric field gradients (3 atoms, 14,812 k-points): 12 s on 16 vCPUs (AMD EPYC).", "r²SCAN single point with electric field gradients (3 atoms, 6,069 k-points): 17 s on 4 vCPUs (AMD EPYC).", "r²SCAN single point (3 atoms, 3,332 k-points): 16 s on 4 vCPUs (AMD EPYC).", "Together these used 5.4 vCPU-minutes."]}}